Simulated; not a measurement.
{"formula": "Sc2ZrSnN", "space_group": "P4/mmm", "property": "Mössbauer parameters", "of": {"nucleus": "119Sn"}, "method": {"name": "r²SCAN", "program": "dft", "known_error": "In our tests its isomer shifts missed 27 measured ones by 0.12 mm/s on average, and its splittings were typically a quarter off, and too large for tin(II)."}, "notes": ["The parameters are for atoms at rest. Velocities are for the γ ray of 23.87 keV. The splitting has the sign of eQVzz, for the excited level's tabulated quadrupole moment Q of −132 mb (Stone, IAEA, INDC(NDS)-0833, 2021).", "The isomer shift is against CaSnO₃ or SnO₂, from the density at the nucleus by a straight line that is fitted to the measured shifts of 27 sites. How well it ranks similar crystals hasn't been tested.", "Spin–orbit coupling is left out, which can move the gradients at and beside Sn. In our tests it moved some heavy elements' by next to nothing, and Bi's in Bi₂Se₃ by over half."], "structure": {"cell": {"a": 4.419, "c": 4.556}, "sites": [["Sc", "2e", 0, 0.5, 0.5], ["Zr", "1a", 0, 0, 0], ["Sn", "1c", 0.5, 0.5, 0], ["N", "1b", 0, 0, 0.5]], "relaxed_in": "r²SCAN", "starting_structure": "a calculated one from the Alexandria database"}, "values": {"sites": {"Sn": {"isomer_shift_mm_per_s": 1.54, "quadrupole_splitting_mm_per_s": -0.15, "Vzz_1e21_V_per_m2": 1.87, "asymmetry": 0, "Vzz_axis": "along c"}}}, "ground_state": {"method": "r²SCAN", "program": "dft", "energy_above_hull_meV_per_atom": 92, "magnetic_order": "none"}, "notes_on_the_results": {"notes": ["By Löwdin's projections, Sn's valence shell holds 1.35 s and 3.36 p electrons, of which the p orbital along the axis of Vzz holds 1.13 electrons, and the two across it 1.11 each on average. These counts move charge from anions to cations, so they compare only between sites with like neighbours, and to about 0.03 electron. In our tests an imbalance of under 0.2 electron followed the gradient poorly. In a few test crystals an s electron was worth about +3.6 mm/s of shift, and a p electron −0.4."]}, "run_times": {"this_property": ["r²SCAN single point with electric field gradients, 2 runs (5 atoms): 14 s (2,000 k-points) and 28 s (4,356 k-points) on 4 vCPUs (Intel Xeon).", "r²SCAN single point (5 atoms, 972 k-points): 12 s on 4 vCPUs (Intel Xeon).", "Together these used 3.6 vCPU-minutes."]}}